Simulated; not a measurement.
{"film": "amorphous In–Ga–Zn oxide (In:Ga:Zn = 1:1:4)", "defect": "two H in an oxygen vacancy", "method": "Plane-wave PAW DFT in VASP 6.6.1, with the potentials In_d, Ga_d_GW, Zn, O and H, at 450 eV, in a periodic amorphous cell of about 72 metal atoms, made self-consistent at the one k-point (¼, ¼, ¼). Each run begins with a rough one in PBEsol, which in a charged cell gives a BRMIX warning, as it starts from neutral atoms. Every run is a single point at a structure that r²SCAN relaxed in our DFT code, in a cell that a learned potential had quenched. A defect's structure is a minimum from a search about one site. It needn't be the lowest there, nor its charge the stable one. The cell has one defect for about 100 O, and a uniform background cancels any charge. Its O are matched to the perfect film's by the least movement, which also names any vacant site, and a distance from the defect is from the nearest of that site and its H. r²SCAN and LAK are meta-GGAs, and HSE06 is a screened hybrid. A shift is a core electron's binding energy, as XPS sees it, less its element's mean in the perfect cell. An initial-state shift has no hole, and is that of the depth of r²SCAN's 1s level, for the metals too. A shift with the hole comes from the cost in total energy of taking an electron from one atom's O 1s, In 3d, Ga 2p or Zn 2p shell and out of the cell, while the valence electrons relax, without spin, and the atoms and the other core electrons are held. That cost less the 1s level's depth is set against its mean over eight O, or two atoms of that metal, drawn at random from the perfect cell, and the difference is added to the initial-state shift. A defect's cell is aligned with the perfect one on the levels of the half of the atoms that lie furthest from the defect. The atoms described are any hydroxyl's O, the nearest metal to any H on metal and, where electrons are trapped, the nearby metal or pair of metals whose spheres gain most s electrons in r²SCAN. Beside an H, those must also match the metals that hold the electrons in our DFT code. If that leaves no O or no metal, the most changed one is added, which is that within 4 Å whose 1s level the defect moves most, up or down. In, Ga and Zn count as bonded to O within 2.65, 2.35 and 2.5 Å, and to H within 2.45, 2.2 and 2.25, and H to O within 1.3.", "film's_making": "The film is modelled by 6 cubic, periodic and stoichiometric cells of 156 atoms, with no surface and no hydrogen of their own. A learned potential cooled each from a melt, at 10 K/ps from 1,900 to 700 K, at no pressure. 2 more of this film's cells were dropped for beginning to crystallise. r²SCAN relaxed the cells to zero pressure, though a cube keeps a shear stress of about 1 GPa, and aged them: it put a vacancy (neutral, and +2) or a proton at each O, or a hydride beside each metal atom, relaxed, undid that and relaxed again, and kept any form that was over 0.04 eV lower with no O–O or metal–metal bond. A wider search can still find lower ones. A sputtered or ALD film isn't made so, and its structure may differ.", "known_errors": "An initial-state shift can have the wrong sign beside a defect: in our first 450 or so defects, r²SCAN's hole added 0.4 to 1.0 eV at a hydroxyl, and took 0.3 to 1.0 eV from a metal with trapped electrons, 0.2 ± 0.1 from a hydride's metal and 0.1 ± 0.2 from an O beside a vacancy. Beside a charged defect that was alone, with no free carriers, the shifts would be roughly 0.2 eV higher for each positive charge and lower for each negative one, which can be 100% of them, and that isn't added. The few drawn atoms leave the zero of the shifts with a hole unsure by about 0.04 eV, or 8% of a shift of 0.5 eV. In five defects' cells, a cutoff of 600 eV or four k-points moved r²SCAN's shifts by at most 0.01 eV, or 2% of their mean size. Between gases, such shifts were within about 5% of those of PySCF with all electrons, though each metal had only two or three gases. No larger cell was tried, and no second code has repeated a film.", "lab_check": "Against hydroxyls' measured O 1s shifts in eight crystalline hydroxides and oxyhydroxides, r²SCAN's were 14% (0.16 eV) off on average, mostly too small, which passes our bar of 25%. LAK's and HSE06's were 12% off. In amorphous InGaZnO₄, ZnGa₂O₄ and ZnAl₂O₄, seven separations of O 1s from a metal's line, less the same in that metal's own oxide, were 92% (0.23 eV) off in r²SCAN, which misses that bar, though the sources themselves scatter by 0.1 to 0.3 eV. The shifts of metal–metal bonds in GaSe and InSe had the right sign and were 33% too small, but are too few for a test. No shift at a vacancy or a hydride was checked.", "series": "XPS shifts: pairs of H in oxygen vacancies in amorphous In–Ga–Zn oxide (In:Ga:Zn = 1:1:4)", "cell": {"name": "cell 1, site 83", "atoms_with_no_defect": "In12 Ga12 Zn48 O84", "side_Å": 12.49, "film's_density_g/cm³": 5.7}, "charge": "0", "hydrogen_is": "two H on metals", "metals_about_the_vacant_site_in_the_perfect_film": "Ga2Zn", "atoms_within_4_Å_of_the_defect_or_described_below,_by_their_numbers_in_this_cell,_xyz_in_Å": "the vacant site: 1.33 0.91 -1.46; H 155: 0.00 0.00 0.00; H 156: 1.63 0.62 -1.90; Ga 17: 2.67 1.58 -2.67; Ga 21: 0.68 1.38 0.49; Zn 40: 0.43 -0.71 -1.86; O 110: 0.47 2.75 -0.70; Zn 65: -2.09 -0.47 -0.53; O 129: -1.23 0.67 -2.10; O 131: 1.82 -1.79 -0.47; O 98: -1.12 -1.98 -1.38; O 124: -0.55 1.90 1.80; Zn 68: -0.80 0.04 2.56; O 93: 2.27 0.83 1.26; O 88: 1.03 -1.49 -3.58; O 78: 3.80 0.44 -3.63; O 127: 1.75 2.76 -3.74; O 152: -2.35 -0.51 1.50; O 83: 3.64 2.72 -1.61; Ga 23: -1.06 2.62 -1.88; O 153: 4.26 0.05 -0.51; Ga 18: 2.98 -0.76 0.56; Zn 26: 2.87 -1.23 -4.18; Zn 66: 0.14 -3.18 -0.54; O 103: 0.41 -1.41 3.07; O 121: -0.74 -3.35 1.19; Zn 53: 0.40 2.09 -5.01; In 5: 4.98 -0.89 -2.21; Zn 43: -2.31 2.68 1.13; Zn 27: 0.40 -0.75 -5.20; Zn 32: 4.76 1.86 -0.13; O 77: -2.66 2.73 -0.81; Zn 52: -2.45 -2.50 1.73; O 143: 3.78 -2.49 -2.97; Zn 71: 3.24 4.24 -0.56; Zn 63: 2.73 -3.19 -1.53", "about_this_form": ["The film doesn't go back once this defect is undone, so its changes include a lasting rearrangement."], "atoms": [{"line": "O 1s of atom 78", "is": "the most changed O within 4 Å", "neighbours_(and_how_many_O_each_metal_has)": "Ga at 1.87 Å (3 O), Zn at 1.98 Å (4 O), In at 2.28 Å (5 O), In at 2.57 Å (6 O)", "from_the_defect_Å": 2.77, "in_the_perfect_film": "Ga at 1.82 Å (4 O), Zn at 1.97 Å (5 O), In at 2.14 Å (5 O)", "moved_from_there_Å": 0.35, "initial-state_shift_in_r²SCAN_eV": -0.03, "of_which_the_change_from_the_perfect_film_eV": 0.4, "shift_with_the_hole_eV": {"r²SCAN": -0.14, "LAK": -0.12, "HSE06": -0.14}}, {"line": "Ga 2p of atom 21", "is": "the nearest metal to an H on metal", "neighbours": "O at 1.83, 1.85 and 1.87 Å; H at 1.61 Å; nearest metal Zn at 2.87 Å", "from_the_defect_Å": 1.61, "in_the_perfect_film": "O at 1.81, 1.85, 1.86 and 1.88 Å; nearest metal Zn at 3.10 Å", "moved_from_there_Å": 0.5, "initial-state_shift_in_r²SCAN_eV": 0.27, "of_which_the_change_from_the_perfect_film_eV": 0.43, "shift_with_the_hole_eV": {"r²SCAN": 0.1, "LAK": 0.1, "HSE06": 0.12}}, {"line": "Ga 2p of atom 17", "is": "the nearest metal to an H on metal", "neighbours": "O at 1.84, 1.84 and 1.87 Å; H at 1.61 Å; nearest metal Zn at 3.19 Å", "from_the_defect_Å": 1.61, "in_the_perfect_film": "O at 1.82, 1.85, 1.85 and 1.86 Å; nearest metal Zn at 3.11 Å", "moved_from_there_Å": 0.14, "initial-state_shift_in_r²SCAN_eV": 0.02, "of_which_the_change_from_the_perfect_film_eV": 0.29, "shift_with_the_hole_eV": {"r²SCAN": -0.14, "LAK": -0.15, "HSE06": -0.14}}], "other_atoms_within_4_Å": {"columns": "the atom (and its neighbours), its distance from the defect in Å, its initial-state shift in r²SCAN, and the change in that from the perfect film, in eV", "rows": ["Zn 40 (4 O and 2 H, was 4 O) 1.79 0.47 0.40", "O 110 (Ga2Zn, was GaZn2) 2.17 -0.01 0.33", "Zn 65 (4 O and 1 H, was 5 O) 2.21 0.28 0.18", "O 129 (Ga2Zn2) 2.52 0.23 -0.22", "O 131 (GaZn3, was GaZn2) 2.60 0.12 0.38", "O 98 (Zn4) 2.66 -0.07 -0.20", "O 124 (GaZn3) 2.68 0.20 -0.09", "Zn 68 (4 O) 2.68 0.28 0.00", "O 93 (Ga2Zn) 2.73 0.20 0.25", "O 88 (Zn4) 2.76 0.20 0.20", "O 127 (InGaZn) 2.82 -0.16 -0.13", "O 152 (Zn4) 2.83 0.43 0.35", "O 83 (GaZn3) 2.92 -0.11 -0.02", "Ga 23 (5 O, was 4 O) 2.97 0.09 -0.24", "O 153 (InGaZn) 3.03 -0.19 0.11", "Ga 18 (4 O) 3.10 0.08 0.27", "Zn 26 (4 O, was 5 O) 3.18 -0.01 0.44", "Zn 66 (4 O) 3.23 0.20 0.17", "O 103 (Ga2Zn2, was Ga2Zn) 3.41 -0.04 -0.32", "O 121 (GaZn3) 3.63 0.45 -0.18", "Zn 53 (5 O, was 4 O) 3.65 -0.48 -0.28", "In 5 (5 O) 3.69 -0.39 0.19", "Zn 43 (5 O) 3.72 -0.15 -0.02", "Zn 27 (4 O) 3.77 -0.01 0.04", "Zn 32 (4 O) 3.80 -0.15 -0.08", "O 77 (InGaZn2) 3.90 0.10 0.00", "Zn 52 (4 O) 3.90 0.17 0.13", "O 143 (InZn3) 3.93 -0.04 0.08", "Zn 71 (4 O, was 5 O) 3.95 0.11 0.69", "Zn 63 (4 O) 3.98 -0.01 0.19"]}, "initial-state_shifts_in_r²SCAN_of_the_cell's_83_O": {"mean_change_from_the_perfect_film_of_the_16_within_4_Å_eV": 0.06, "greatest_eV": {"here": 0.74, "at_the_same_sites_in_the_perfect_film": 0.8}, "number_over_+0.8_eV": {"here": 0, "at_the_same_sites_in_the_perfect_film": 1}}, "mean_seconds_for_one_hole_on_16_vCPUs,_with_the_last_two_starting_from_r²SCAN's_orbitals": {"the start in PBEsol": 218, "r²SCAN": 370, "LAK": 433, "HSE06": 2367}, "run_times": ["r²SCAN ground state, with core levels and field gradients, in VASP, 2 runs (156 to 157 atoms): 663 to 739 s each on 16 vCPUs (AMD EPYC).", "single points with a core hole in r²SCAN, then LAK, then HSE06, in VASP, 3 runs (157 atoms): 3,020 to 3,830 s each on 16 vCPUs (AMD EPYC, Intel Xeon).", "LAK ground state, with core levels and field gradients, in VASP (157 atoms): 662 s on 16 vCPUs (Intel Xeon).", "HSE06 ground state, with core levels and field gradients, in VASP (157 atoms): 3,258 s on 16 vCPUs (AMD EPYC)."]}